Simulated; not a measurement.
{"formula": "Ca5O4(OH)2", "space_group": "P-3m1", "property": "refractive index and optical absorption", "method": {"name": "r²SCAN+rVV10 by independent particles, moved to HSE06's gap, without excitons, local fields, phonons or spin–orbit coupling", "program": "dft", "known_error": "In our tests on 54 crystals with direct gaps over 1.2 eV, it missed the refractive index measured below the gap by 3% on average, while Abbe numbers were about a quarter too high, and absorption near the edge was often only half the measured."}, "notes": ["Local fields would lower the index and the absorption most for light polarised perpendicular to its layers. In our tests on four layered semiconductors, that index less the one within the layers was 0.2 to 0.6 too high, so a large birefringence may be half the real one, and a small one many times too small or of the wrong sign.", "The remaining notes are on the crystal's structure and ground state.", "The gap in r²SCAN+rVV10 is typically 20 to 30% too narrow, by our tests."], "structure": {"cell": {"a": 3.416, "c": 16.144}, "sites": [["Ca", "1a", 0, 0, 0], ["Ca", "2d", "1/3", "2/3", 0.1699], ["Ca", "2d", "1/3", "2/3", 0.6595], ["O", "2c", 0, 0, 0.2549], ["O", "2d", "1/3", "2/3", 0.4149], ["O", "2d", "1/3", "2/3", 0.9151], ["H", "2d", "1/3", "2/3", 0.4744]], "relaxed_in": "r²SCAN+rVV10", "starting_structure": "a calculated one, made by putting other elements into a structure from the Materials Project or the Crystallography Open Database and relaxing it with the learned potential PET-OMat"}, "values": {"refractive_index_at_long_wavelengths": 1.75, "electronic_permittivity": 3.06, "refractive_index_at_589_nm": 1.77, "refractive_index_at_589_nm_by_polarisation": {"across c": 1.78, "along c": 1.77}, "birefringence_at_long_wavelengths": 0.003, "birefringence_at_589_nm": 0.005, "abbe_number": 45, "onset_of_direct_absorption_at_1_per_μm_eV": 5.8, "onset_above_band_gap_eV": 0.16, "onset_of_direct_absorption_at_10_per_μm_eV": 5.95, "direct_absorption_at_589_nm_per_μm": 0, "efficiency_of_an_ideal_solar_cell_0.5_μm_thick_by_direct_absorption_percent": 0.0}, "ground_state": {"method": "r²SCAN+rVV10", "program": "dft", "energy_above_hull_meV_per_atom": 18, "magnetic_order": "none"}, "notes_on_the_results": {"notes": ["Every transition is moved up by 1.06 eV, which makes the least direct gap 5.76 eV, as in HSE06. The band gap in HSE06 is 5.64 eV, and without phonons nothing is absorbed between the two.", "The transition across r²SCAN+rVV10's least direct gap, at Γ, is allowed: its Kane energy 2|p|²/m is 1.87 eV, as a mean over polarisations (2.8 across c and 0.00 along c). That is summed over the 2 transitions within about 0.03 eV of the lowest.", "Some polarisation reaches 1 per μm at 5.78 eV, and at 5.89 eV all of them do, a spread of 0.11 eV. By axis, it is first reached at 5.78 eV across c and 5.89 eV along c.", "Up to 13 eV, the mean ε₂, smoothed by 0.1 eV, has a peak of 5.6 at 11.4 eV.", "The onsets share the error of HSE06's gap. In our tests on crystals other than halides to which it gave 4 to 6 eV, HSE06 missed 14 measured band gaps by 0.4 eV on average, nearly always too narrow, and 28 edges of absorption by as much, either way."]}, "run_times": {"this_property": ["HSE06 single point with band energies (13 atoms, 36 k-points, bands at 2 k-points): 11 s on 16 vCPUs (AMD EPYC).", "r²SCAN+rVV10 single point with independent-particle optics (13 atoms, 144 k-points, 106 bands, k·p interpolation between the k-points): 41 s on 4 vCPUs (Intel Xeon).", "r²SCAN+rVV10 single point with independent-particle optics (13 atoms, 144 k-points, 1 k-point for the optics, 49 empty bands): 21 s on 4 vCPUs (Intel Xeon).", "Together these used 7.1 vCPU-minutes."]}}